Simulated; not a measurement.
{"fragment": "SiI3N(CH3)2", "formula": "SiC2H6NI3", "face": "tetragonal MoSi₂(110)", "about": "Part of a network of reactions for the thermal atomic layer deposition of MoSi2 on itself. The slab was cut from the crystal at rev-vdW-DF2's lattice (a = 3.215, c = 7.867 Å), and is 6.8 Å thick, with its lowest 50% of atoms held and Mo and Si outermost. In rev-vdW-DF2 its surface energy is 8% above that of the lowest face that was tried, (112), at chemical potentials midway between those of the film's equilibria with its two neighbouring solids. In rev-vdW-DF2's tests of this slab with Cl, CO and an adatom, a finer k-mesh than the energies' moved an energy of adsorption by up to 0.005 eV (0.2%), a wider cell (where the site was the same) by 0.007 eV (0.3%), and more held layers by 0.04 eV (2.1%), where the percentages are of those energies' mean size. The film is taken to be this form of the crystal, though it may grow in another, or be amorphous.", "method": "Plane-wave PAW DFT. rev-vdW-DF2 made the structures and vibrations, from starts that learned potentials proposed, and r²SCAN+rVV10, optB88-vdW and RPBE are single points on those structures. optB88-vdW is close kin to rev-vdW-DF2, so their agreement shows little, and RPBE has no dispersion, so it binds large fragments too weakly. A star marks what is adsorbed. Each fragment is alone in its cell on a clean face, where a film that grows is crowded and rough. Energies are electronic, with no zero-point energy unless they say so. The slab is Mo28Si56, with its lowest 42 atoms held, in a cell of 1.25 nm² by 27.5 Å, with a dipole correction. Its k-mesh is 2×2 shifted for structures and 3×3 for energies, which are extrapolated from a Gaussian smearing of 0.2 eV. Each energy had a search for lower electronic states. rev-vdW-DF2's also tested for a magnet, and the other methods have spin only where it found one. Free molecules and solids were relaxed in rev-vdW-DF2 too, in cells and meshes of their own, and each method has one cutoff for them and the slab. Atoms count as bonded within 1.22 times the sum of their covalent radii plus 0.1 Å, and hollows of different stacking aren't told apart. Wavenumbers are with the slab held still, so by the reduced mass the stretch of a bond to one of its atoms is too low, by up to about half where that atom is much the lighter.", "search": "The learned potential PET-MAD relaxed 112 starts, which were made by bringing the free molecule down onto the face, and as that could put its centre on the slab, 72 more that were docked. It then tried 96 changes to the lowest. Another learned potential relaxed 144 more starts. DFT relaxed 5 of the proposed structures.", "known_errors": ["Against 9 binding energies of H, O and small molecules on Ru, Rh and Ir, derived from measurements, the mean absolute error was 0.33 eV (29% of the mean size) in rev-vdW-DF2, 0.49 (43%) in r²SCAN+rVV10, 0.33 (29%) in optB88-vdW and 0.29 (25%) in RPBE. In rev-vdW-DF2, all of them were too strong. RPBE's error is mostly that of NH₃ and two alkanes, which it binds too weakly or not at all. In rev-vdW-DF2, 7 differences between them of over 0.2 eV (0.61 on average) were 25% off, and 100% had the right sign. So rev-vdW-DF2 missed our pass mark (0.2 eV and 25%, with differences under 50% off and 85% right in sign). Trends between faces are barely tested. No measured case had a halogen, a precursor or a large ligand, or was on Mo or a compound.", "A random 75 early fragments were searched again, about three times as hard and from another seed. In rev-vdW-DF2 that found a state over 0.1 eV lower (3% of a mean formation energy) in 6 of them, by at most 0.8 eV. The larger ones among them had had about 50 to 65 starts on PET-MAD, where later ones have 112."], "first_starts_that_became_something_else_on_PET-MAD": {"SiI2N(CH3)2* + I*": 5}, "adsorption_energy_eV": {"reaction": "SiI3N(CH3)2(g) → SiI3N(CH3)2*", "rev-vdW-DF2": -2.88, "r²SCAN+rVV10": -2.75, "optB88-vdW": -2.91, "RPBE": -1.06, "range": "1.85 eV, 77% of their mean size (0.16 eV without RPBE)", "signs": "agree"}, "formation_energy_eV": {"reaction": "2 CH4(g) + NH3(g) + SiH4(g) + 3 HI(g) → SiI3N(CH3)2* + 6 H2(g)", "rev-vdW-DF2": -3.54, "r²SCAN+rVV10": -3.28, "optB88-vdW": -3.67, "RPBE": -0.84, "range": "2.83 eV, 100% of their mean size (0.39 eV without RPBE)", "signs": "agree"}, "desorption": {"about": "Whole, by detailed balance with an ideal gas, assuming that every collision sticks with no barrier, on 15 sites a nm². It may react sooner. The adsorbate's atoms vibrate harmonically on a rigid slab, with imaginary modes and those under 50 cm⁻¹ raised to that, which understates the entropy of what is loosely bound.", "°C": [200, 300, 400], "rev-vdW-DF2_zero_point_change_on_adsorbing_eV": -0.0, "free_energy_of_adsorption_at_10_Pa_eV": {"rev-vdW-DF2": [-1.45, -1.16, -0.87], "r²SCAN+rVV10": [-1.31, -1.03, -0.74], "optB88-vdW": [-1.47, -1.18, -0.9], "RPBE": [0.38, 0.67, 0.95]}, "log10_rate_constant_per_s": {"rev-vdW-DF2": [-11.8, -6.6, -3.0], "r²SCAN+rVV10": [-10.4, -5.5, -2.0], "optB88-vdW": [-12.1, -6.9, -3.2], "RPBE": [7.6, 9.4, 10.6], "range": [19.7, 16.3, 13.8], "range_without_RPBE": [1.7, 1.4, 1.2]}}, "in_rev-vdW-DF2": {"bonded": "Si to 1 Si; I to 1 Mo (×3)", "bonds_to_the_slab_Å": {"Si10–Si(s)": [2.6], "I11–Mo(s)": [2.85], "I12–Mo(s)": [2.83], "I13–Mo(s)": [2.82]}, "own_bonds_Å": {"C1–N5": 1.46, "N5–C6": 1.46, "N5–Si10": 1.75, "Si10–I11": 2.7, "Si10–I12": 2.72, "Si10–I13": 2.94}, "bader_charge_e": -0.58, "bader_charges_e": {"C1": 0.33, "N5": -1.42, "C6": 0.33, "Si10": 1.27, "I11": -0.38, "I12": -0.36, "I13": -0.41}, "work_function_eV": {"clean": 4.45, "with_it": 4.2}, "d_band_centre_of_the_bonded_atoms_when_clean_eV": -0.11, "largest_move_of_a_slab_atom_Å": 0.36, "wavenumbers_cm-1": "19 28 34 47 49 59 77 89 96 105 121 126 155 178 193 216 222 324 352 406 630 947 1042 1073 1116 1119 1237 1392 1419 1425 1439 1440 1459 2877 2881 2942 2947 3032 3041", "poses_and_their_eV_above_it_on_the_structures_mesh": [["Si to 1 Si; I to 1 Mo (×3)", 0.0], ["Si to 1 Si; I to 1 Mo (×3)", 0.04], ["N to 1 Mo; Si to 1 Si; I to 1 Mo (×2)", 0.13]], "structure_Å": "C1 0.00 0.00 5.36; H2 -0.36 1.04 5.46; H3 0.08 -0.43 6.37; H4 -0.76 -0.57 4.81; N5 1.31 -0.05 4.70; C6 2.26 0.75 5.46; H7 2.36 0.34 6.48; H8 1.92 1.80 5.56; H9 3.25 0.76 4.99; Si10 1.41 -0.18 2.96; I11 4.03 -0.79 2.81; I12 -0.16 -2.39 2.76; I13 0.52 2.62 2.75; Si(s) 1.31 -0.08 0.36; Mo(s) 3.96 -0.62 -0.04; Mo(s) -0.37 -2.12 -0.05; Mo(s) 0.49 2.41 -0.06"}, "run_times": ["a search for a fragment's poses with the learned potential PET-MAD (97 atoms): 1,532 s on 16 vCPUs (Intel Xeon).", "relaxations with a learned potential, and not DFT (97 atoms): 36 s on one shared H100.", "rev-vdW-DF2 relaxation of a slab, 6 runs (84 to 97 atoms): 23 to 387 s each on 16 vCPUs (AMD EPYC, Intel Xeon).", "rev-vdW-DF2 single point on a slab, with a search for lower electronic states, 3 runs (84 to 97 atoms): 55 to 568 s each on 16 vCPUs (AMD EPYC, Intel Xeon).", "r²SCAN+rVV10 single point on a slab, with a search for lower electronic states, 2 runs (84 to 97 atoms): 185 to 251 s each on 16 vCPUs (Intel Xeon).", "optB88-vdW single point on a slab, with a search for lower electronic states, 2 runs (84 to 97 atoms): 50 to 57 s each on 16 vCPUs (AMD EPYC, Intel Xeon).", "RPBE single point on a slab, with a search for lower electronic states, 2 runs (84 to 97 atoms): 76 to 80 s each on 16 vCPUs (AMD EPYC, Intel Xeon).", "rev-vdW-DF2 force constants of an adsorbate by finite differences in the DFT code, 3 runs (97 atoms): 667 to 809 s each on 16 vCPUs (AMD EPYC, Intel Xeon)."]}